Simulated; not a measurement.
{"formula": "ZnSn0.625Si0.375As2", "space_group": "I-42d", "property": "random alloy", "of": {"alloy": "ZnSn1-xSixAs2", "x": 0.375}, "method": {"name": "r²SCAN+rVV10 on a special quasirandom cell of 96 atoms, at 0 K and without the entropy of mixing; the gap is HSE06's without spin–orbit coupling, self-consistent on one k-point, plus what a dense mesh adds in the end members, and with degenerate band edges averaged", "program": "The DFT code, and icet 4.0 for the arrangement", "known_error": "In our tests on 14 alloys of tetrahedral semiconductors, the gap (with spin–orbit coupling, where that was calculated) was on average 0.2 eV narrower than the measured one (mostly at low temperature); outside the nitrides the bowing was on average 0.1 eV off, and usually too small; and six alloys' interaction parameters lay on average 0.03 eV from those fitted to phase diagrams, usually above."}, "notes": ["The distances are means over each shared site's 4 nearest atoms."], "structure": {"cell": {"a": 5.74, "c": 11.42}, "sites": [["Zn", "4a", 0, 0, 0], [{"Sn": 0.625, "Si": 0.375}, "4b", 0, 0, 0.5], ["As", "8d", 0.2395, 0.25, 0.125]], "relaxed_in": "r²SCAN+rVV10", "starting_structure": "one between the relaxed ZnSnAs2 and ZnSiAs2, both begun in the structure of ZnSnAs2, which is a measured one from the Crystallography Open Database"}, "values": {"band_gap_eV": 1.19, "band_gap_with_spin_orbit_eV": 1.12, "gap_type": "direct", "valence_top_at": "Γ", "conduction_bottom_at": "Γ", "bowing_at_this_x_eV": 0.4, "end_members_gaps_in_this_structure_eV": {"ZnSnAs2": 0.76, "ZnSiAs2": 1.75}, "mixing_energy_meV_per_atom": 10.9, "interaction_parameter_eV_per_shared_site": 0.186, "formation_energy_eV_per_atom": -0.245, "density_g_per_cm3": 5.29, "volume_Å3_per_atom": 23.52, "volume_above_vegards_law_percent": 0.0, "mean_nearest_neighbour_distances_Å": {"Sn–As": 2.6, "Si–As": 2.38}}, "ground_state": {"method": "r²SCAN+rVV10", "program": "dft", "energy_above_hull_meV_per_atom": 11}, "notes_on_the_results": {"notes": ["The gap with spin–orbit coupling is HSE06's, less the 0.07 eV that the coupling takes from r²SCAN+rVV10's gap in this cell.", "Two conduction states at Γ cross in this series. One is zinc blende's s-like state, which is the lower of the two in ZnSnAs2. The cations' order folds the other to Γ from zinc blende's zone boundary, and it's the lower in ZnSiAs2, whose least gap needn't be at Γ. This cell's edge is the s-like one, by an unfolding of its semilocal levels onto zinc blende, with the shift that HSE06 gives them in the end members. The bowing is taken between the end members' HSE06 gaps to that same state, which are 0.76 eV in ZnSnAs2 and 2.16 in ZnSiAs2.", "The structure is the supercell's average, in ZnSnAs2's symmetry, and the atoms lie up to 0.24 Å from its sites. A learned potential took the relaxation's first steps, and DFT finished it.", "The formation energy is relative to hcp Zn, grey Sn, diamond Si and grey As."]}, "run_times": {"this_property": ["r²SCAN+rVV10 single point, 6 runs (8 atoms): from 6 s (75 k-points) to 12 s (75 k-points, spin-polarised) on 4 vCPUs (AMD EPYC), summing to 54 s.", "r²SCAN+rVV10 relaxation (8 atoms, 5×5×5 k-mesh, 5 steps): 11 s on 4 vCPUs (AMD EPYC).", "r²SCAN+rVV10 single point with band energies, 2 runs (8 atoms, 147 k-points): 7 s (bands at 3 k-points) and 15 s (bands at 70 k-points) on 4 vCPUs (AMD EPYC).", "r²SCAN+rVV10+SOC single point with band energies, 2 runs (8 atoms, 75 k-points): 11 s (bands at 8 k-points) and 13 s (with a search for the band edges over many further k-points) on 16 vCPUs (AMD EPYC).", "The learned potential PET-MAD, first guess at the structure, which DFT may not use (8 atoms): 14 s on 4 vCPUs (AMD EPYC).", "r²SCAN+rVV10 single point, 5 runs (8 atoms): from 11 s (96 k-points) to 27 s (75 k-points, spin-polarised) on 4 vCPUs, summing to 1.7 min.", "r²SCAN+rVV10 relaxation, 2 runs (8 atoms, 5 steps): 14 s (32 k-points) and 16 s (75 k-points) on 4 vCPUs (Intel Xeon).", "r²SCAN+rVV10 relaxation (96 atoms, 2×2×2 k-mesh, 5 steps): 3.6 min on 16 vCPUs (Intel Xeon).", "r²SCAN+rVV10 single point with band energies, 4 runs (8 atoms): from 8 s (75 k-points, bands at 11 k-points) to 30 s (75 k-points, bands at 61 k-points) on 4 vCPUs (Intel Xeon), summing to 62 s.", "r²SCAN+rVV10 single point with band energies (96 atoms, 1 k-point, bands at 1 k-point): 45 s on 16 vCPUs (Intel Xeon).", "The learned potential PET-MAD, relaxations of the shaken end members, with the choice of their supercell (96 atoms): 29 s on 4 vCPUs (Intel Xeon).", "HSE06 single point with band energies, 4 runs (8 atoms, bands at 4 k-points): from 15 s (12 k-points) to 62 s (5×5×5 k-mesh) on 16 vCPUs (Intel Xeon), summing to 2.5 min.", "icet and the learned potential PET-MAD, search for a special quasirandom structure, and its relaxation to start DFT from (96 atoms): 58 s on 4 vCPUs (AMD EPYC).", "r²SCAN+rVV10+SOC single point with band energies, 2 runs (8 atoms, 12 k-points, bands at 4 k-points): 37 to 44 s each on 4 vCPUs (Intel Xeon).", "r²SCAN+rVV10+SOC single point with band energies (96 atoms, 1 k-point, bands at 1 k-point): 65 s on 16 vCPUs (AMD EPYC).", "HSE06 single point with unfolded bands (96 atoms, 1 k-point, bands at 1 k-point): 26 min on 32 vCPUs (Intel Xeon).", "HSE06 single point with unfolded bands, 2 runs (8 atoms, 12 k-points, bands at 2 k-points): 2.1 to 2.8 min each on 16 vCPUs (Intel Xeon).", "r²SCAN+rVV10 single point with unfolded bands, 3 runs (bands at 2 k-points): from 13 s (8 atoms, 12 k-points) to 7.7 min (96 atoms, 1 k-point) on 16 vCPUs (Intel Xeon), summing to 8.2 min.", "Together these used 20 vCPU-hours.", "Of these, the runs added for a random alloy's supercell (methods run: r²SCAN+rVV10, a learned potential, HSE06, r²SCAN+rVV10+SOC) used 20 vCPU-hours.", "A calculation may also rest on runs that weren't added for it.", "Its runs, timed or not, include those on its pure end members."]}}